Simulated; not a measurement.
{"formula": "V2AlC", "space_group": "P6_3/mmc", "property": "the elastic constants, and the bulk, shear and Young's moduli, in HSE06+D3", "method": {"name": "small strains in HSE06, starting from the crystal as relaxed in HSE06+D3", "program": "dft", "run_in": "HSE06+D3", "as_run": ["The DFT code strained the relaxed crystal in HSE06+D3. Its stresses are corrected for a coarse k-mesh by runs of r²SCAN+rVV10. r²SCAN has next to no gap there, so that correction is rough."], "in_general": "The crystal is relaxed in HSE06, with D3 dispersion if its ground state is in HSE06+D3 or has layers, chains or molecules, and strained slightly along each independent direction, in its magnetic order. Each cell's atoms are relaxed on a coarse k-mesh, and r²SCAN's change of stress on a fine one corrects for that, except in magnetic, correlated or nearly gapless insulators. The moduli are Hill's means at 0 K. The DFT code relaxes the crystal and each strained cell's atoms, and gives the stresses. Our own scripts combine them and fit the constants.", "caveats": ["Those differ slightly, which adds to the error of any difference between the runs, and can by itself fail a check."]}, "caution": "Some of these results are doubtful; see the notes after them.", "structure": {"cell": {"a": 2.831, "c": 12.823}, "sites": [["V", "4f", "1/3", "2/3", 0.586], ["Al", "2c", "1/3", "2/3", 0.25], ["C", "2a", 0, 0, 0]], "relaxed_in": "HSE06+D3", "starting_structure": "a calculated one from the Materials Project"}, "values": {"bulk_modulus_in_HSE06+D3_in_GPa": 217, "shear_modulus_in_HSE06+D3_in_GPa": 150, "Young's_modulus_in_HSE06+D3_in_GPa": 366}, "notes_on_the_results": {"notes": ["The DFT code strained the relaxed crystal in HSE06+D3. Its stresses are corrected for a coarse k-mesh by runs of r²SCAN+rVV10. r²SCAN has next to no gap there, so that correction is rough.", "Elastic constants in GPa (atoms relaxed under strains of about 2%, x along a and y in the plane of a and b): C₁₁ = 391, C₁₂ = 116, C₁₃ = 139, C₃₃ = 387, C₄₄ = 184.", "A polycrystal, by Hill's mean: bulk modulus 217 GPa, shear modulus 150 GPa, Young's modulus 366 GPa, Poisson's ratio 0.22.", "With 300 k-points on the coarse mesh in place of 162, the bulk and shear moduli are 217 and 151 GPa, and single strains' stiffnesses move by up to 1%.", "Held at the hybrid's lattice and not its own, and with its atoms relaxed, r²SCAN+rVV10 gives a bulk modulus of 239 GPa and a shear modulus of 159 GPa."], "on_the_method": {"caveats": ["With 300 k-points on the coarse mesh in place of 162, the bulk and shear moduli are 217 and 151 GPa, and single strains' stiffnesses move by up to 1%."]}}, "run_times": {"this_calculation": ["r²SCAN+rVV10 relaxation in a fixed cell for the elastic constants, 5 runs (8 atoms, 3,456 k-points): from 22 s to 1.8 min (both of those: 4 steps) on 16 vCPUs, summing to 4.2 min.", "HSE06+D3 relaxation in a fixed cell for the elastic constants, 4 runs (8 atoms, 162 k-points): from 38 s to 3.0 min (both of those: 4 steps) on 16 vCPUs, summing to 7.2 min.", "r²SCAN+rVV10 single point for the elastic constants, 8 runs (8 atoms): from 6 s (162 k-points) to 10 s (300 k-points) on 4 vCPUs (Intel Xeon), summing to 57 s.", "r²SCAN+rVV10 single point for the elastic constants, 4 runs (8 atoms, 3,456 k-points): 7 to 17 s each on 16 vCPUs, summing to 46 s.", "HSE06+D3 single point for the elastic constants, 4 runs (8 atoms, 300 k-points): 54 s to 1.9 min each on 16 vCPUs, summing to 5.1 min.", "Together these used 4.7 vCPU-hours."]}}